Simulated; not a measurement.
{"formula": "AgInSn2Se6", "space_group": "C2/c", "property": "Mössbauer parameters", "of": {"nucleus": "119Sn"}, "method": {"name": "r²SCAN+rVV10", "program": "dft", "known_error": "In our tests its isomer shifts missed 27 measured ones by 0.12 mm/s on average, and its splittings were typically a quarter off, and too large for tin(II)."}, "notes": ["The parameters are for atoms at rest. Velocities are for the γ ray of 23.87 keV. The splitting has the sign of eQVzz, for the excited level's tabulated quadrupole moment Q of −132 mb (Stone, IAEA, INDC(NDS)-0833, 2021).", "The isomer shift is against CaSnO₃ or SnO₂, from the density at the nucleus by a straight line that is fitted to the measured shifts of 27 sites. How well it ranks similar crystals hasn't been tested.", "Spin–orbit coupling is left out, which can move the gradients at and beside In and Sn. In our tests it moved some heavy elements' by next to nothing, and Bi's in Bi₂Se₃ by over half.", "The remaining notes are on the crystal's structure and ground state.", "r²SCAN+rVV10 puts Cu's and Ag's filled d levels too high, so such a compound's gap is typically 0.6 to 1.1 eV too narrow, and can close."], "values": {"sites": {"Sn": {"isomer_shift_mm_per_s": 1.7, "quadrupole_splitting_mm_per_s": -0.47, "Vzz_1e21_V_per_m2": 5.46, "asymmetry": 0.51, "Vzz_axis": "at 87° to its shortest bond (to Se)"}}}, "structure": {"cell": {"a": 13.809, "b": 12.457, "c": 7.162, "beta": 111.74}, "sites": [["Ag", "4e", 0, 0.197, 0.25], ["In", "4e", 0, 0.8184, 0.25], ["Sn", "8f", 0.1975, 0.4204, 0.2217], ["Se", "8f", 0.1073, 0.0661, 0.5857], ["Se", "8f", 0.1166, 0.4206, 0.4932], ["Se", "8f", 0.1432, 0.2286, 0.0985]], "relaxed_in": "r²SCAN+rVV10", "starting_structure": "a calculated one from the Alexandria database"}, "ground_state": {"method": "r²SCAN+rVV10", "program": "dft", "energy_above_hull_meV_per_atom": 108, "magnetic_order": "none"}, "notes_on_the_results": {"notes": ["By Löwdin's projections, Sn's valence shell holds 1.29 s and 2.03 p electrons, of which the p orbital along the axis of Vzz holds 0.65 electrons, and the two across it 0.69 each on average. These counts move charge from anions to cations, so they compare only between sites with like neighbours, and to about 0.03 electron. In our tests an imbalance of under 0.2 electron followed the gradient poorly. In a few test crystals an s electron was worth about +3.6 mm/s of shift, and a p electron −0.4."]}, "run_times": {"this_property": ["r²SCAN+rVV10 single point with electric field gradients (20 atoms, 75 k-points): 22 s on 16 vCPUs (Intel Xeon).", "r²SCAN+rVV10 single point (20 atoms, 75 k-points): 56 s on 16 vCPUs (Intel Xeon).", "Together these used 21 vCPU-minutes."]}}